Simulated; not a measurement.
{"formula": "TiCoRhSi", "space_group": "F-43m", "property": "magnetic ground state among collinear orders", "method": {"name": "r²SCAN", "program": "dft", "known_error": "On metals of V to Ni other than oxides and halides in our tests, it told rightly whether a magnet has a net moment or is an antiferromagnet in 82 of 96, made strong magnets' net moments 14% too large on average, and gave moments to 13 of 22 that have no magnetic order. Its competing phases and elements may have used any of our builds. Put on one zero, their energies agreed within 0.13 meV per atom in nine of ten, but about one magnetic run in fifty ended in another state."}, "notes": ["The moments are spins alone, and a site's is that within a sphere whose radius is about 0.4 of its atom's shortest bond.", "The polarisation is averaged over about 0.1 eV.", "r²SCAN puts the magnetic metals Cr, Fe and Co too low in energy beside many of their compounds, so one that has been made can seem unstable, most of all where that element is among its competing phases.", "r²SCAN can give a metal moments that are too large, or that the real one lacks, and can choose the wrong order."], "caution": "Some of these results are doubtful; see the notes after them.", "values": {"magnetic_order": "ferromagnetic", "kind_of_order_is_decided_in_this_method": true, "net_moment_μB_per_formula_unit": 2.0, "magnetisation_T": 0.45, "site_moments_μB": {"Ti": 0.09, "Co": 1.59, "Rh": 0.33, "Si": 0.04}, "spin_polarisation_at_fermi_level_percent": 100, "whole_band_gap_of_the_insulating_spin_eV": 1.06, "list_of_orders": [{"order": "parallel spins", "energy_meV_per_magnetic_atom": 0}, {"order": "spins opposed in half of the Co–Co pairs at 4.18 Å", "energy_meV_per_magnetic_atom": 33}, {"order": "spins opposed in 2/3 of the Co–Co pairs at 4.18 Å", "energy_meV_per_magnetic_atom": 45}]}, "structure": {"cell": {"a": 5.906}, "sites": [["Ti", "4a", 0, 0, 0], ["Co", "4c", 0.25, 0.25, 0.25], ["Rh", "4d", 0.75, 0.75, 0.75], ["Si", "4b", 0.5, 0.5, 0.5]], "relaxed_in": "r²SCAN", "starting_structure": "a calculated one from the Alexandria database"}, "ground_state": {"method": "r²SCAN", "program": "dft", "energy_above_hull_meV_per_atom": 40}, "notes_on_the_results": {"notes": ["By their coarse meshes of k-points, the list's energies can be several meV off.", "The crystal's relaxation moved far from the starting structure.", "The crystal's relaxation began in space group I-4m2 with 4 atoms in the primitive cell, and ended within 0.03 Å of the higher symmetry of space group F-43m.", "This is the lowest state found from 13 collinear starts. The list's distances and energies, per Co, are from rougher runs with fewer k-points, on one structure close to the final one. With the two compared states relaxed and with the full k-points, the best other state lies 32 meV per Co higher.", "It is a half-metal, with its gap in the minority spin."]}}